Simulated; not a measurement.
{"fragment": "cyclo[CH2CH2CHCHCH2CHCHCH]", "formula": "C8H11", "face": "Rh(111)", "about": "Part of a network of reactions for the thermal atomic layer deposition of Rh on itself. The slab was cut from the crystal at rev-vdW-DF2's lattice (a = 3.811 Å), and is 6.6 Å thick, with its lowest 50% of atoms held. In rev-vdW-DF2's tests of this slab with Cl, CO and an adatom, a finer k-mesh than the energies' moved an energy of adsorption by up to 0.01 eV (0.6%), a wider cell (where the site was the same) by 0.04 eV (2.1%), and more held layers by 0.06 eV (3.0%), where the percentages are of those energies' mean size. The clean slab has no moment in rev-vdW-DF2, but r²SCAN+rVV10 has a magnetic state that is 3 meV an atom lower, which isn't used.", "method": "Plane-wave PAW DFT. rev-vdW-DF2 made the structures and vibrations, from starts that learned potentials proposed, and r²SCAN+rVV10, optB88-vdW and RPBE are single points on those structures. optB88-vdW is close kin to rev-vdW-DF2, so their agreement shows little, and RPBE has no dispersion, so it binds large fragments too weakly. A star marks what is adsorbed. Each fragment is alone in its cell on a clean face, where a film that grows is crowded and rough. Energies are electronic, with no zero-point energy unless they say so. The slab is Rh64, with its lowest 32 atoms held, in a cell of 1.01 nm² by 25 Å, with a dipole correction. Its k-mesh is 2×2 shifted for structures and 3×3 shifted for energies, which are extrapolated from a Gaussian smearing of 0.2 eV. Each energy had a search for lower electronic states. rev-vdW-DF2's also tested for a magnet, and the other methods have spin only where it found one. Free molecules and solids were relaxed in rev-vdW-DF2 too, in cells and meshes of their own, and each method has one cutoff for them and the slab. Atoms count as bonded within 1.22 times the sum of their covalent radii plus 0.1 Å, and hollows of different stacking aren't told apart. Wavenumbers are with the slab held still, so by the reduced mass the stretch of a bond to one of its atoms is too low, by up to about half where that atom is much the lighter.", "search": "The learned potential PET-MAD relaxed 112 starts, which were made by docking it at random sites. It then tried 96 changes to the lowest. Another learned potential relaxed 144 more starts. DFT relaxed 4 of the proposed structures.", "known_errors": ["Against 9 binding energies of H, O and small molecules on Ru, Rh and Ir, derived from measurements, the mean absolute error was 0.33 eV (29% of the mean size) in rev-vdW-DF2, 0.49 (43%) in r²SCAN+rVV10, 0.33 (29%) in optB88-vdW and 0.29 (25%) in RPBE. In rev-vdW-DF2, all of them were too strong. RPBE's error is mostly that of NH₃ and two alkanes, which it binds too weakly or not at all. In rev-vdW-DF2, 7 differences between them of over 0.2 eV (0.61 on average) were 25% off, and 100% had the right sign. So rev-vdW-DF2 missed our pass mark (0.2 eV and 25%, with differences under 50% off and 85% right in sign). Trends between faces are barely tested. No measured case had a halogen, a precursor or a large ligand, or was on Mo or a compound.", "A random 75 early fragments were searched again, about three times as hard and from another seed. In rev-vdW-DF2 that found a state over 0.1 eV lower (3% of a mean formation energy) in 6 of them, by at most 0.8 eV. The larger ones among them had had about 50 to 65 starts on PET-MAD, where later ones have 112."], "first_starts_that_became_something_else_on_PET-MAD": {"cyclo[CCH2CH2CHCHCHCH2CH]* + H*": 6, "cyclo[CCHCH2CH2CHCHCH2CH]* + H*": 3, "cyclo[CCH2CHCHCHCH2CH2CH]* + H*": 3, "cyclo[CCH2CH2CHCHCH2CHCH]* + H*": 1}, "formation_energy_eV": {"reaction": "8 CH4(g) → cyclo[CH2CH2CHCHCH2CHCHCH]* + 10.5 H2(g)", "rev-vdW-DF2": 6.02, "r²SCAN+rVV10": 6.57, "optB88-vdW": 6.09, "RPBE": 9.27, "range": "3.25 eV, 47% of their mean size (0.55 eV without RPBE)", "signs": "agree"}, "in_rev-vdW-DF2": {"bonded": "C to 2 Rh; C to 1 Rh (×4)", "bonds_to_the_slab_Å": {"C1–Rh(s)": [2.36, 2.54], "C3–Rh(s)": [2.12], "C8–Rh(s)": [2.17], "C10–Rh(s)": [2.17], "C18–Rh(s)": [2.13]}, "own_bonds_Å": {"C1–C3": 1.45, "C3–C5": 1.52, "C5–C8": 1.52, "C8–C10": 1.42, "C10–C12": 1.51, "C12–C15": 1.52, "C1–C18": 1.44, "C15–C18": 1.52}, "bader_charge_e": -0.14, "bader_charges_e": {"C1": -0.12, "C3": -0.07, "C5": 0.06, "C8": -0.08, "C10": -0.09, "C12": 0.04, "C15": 0.06, "C18": -0.07}, "work_function_eV": {"clean": 5.43, "with_it": 4.14}, "d_band_centre_of_the_bonded_atoms_when_clean_eV": -1.77, "largest_move_of_a_slab_atom_Å": 0.24, "wavenumbers_cm-1": "75 90 101 184 208 245 268 312 325 360 380 443 519 558 643 665 712 765 791 821 828 844 877 922 962 985 1008 1009 1068 1134 1150 1175 1185 1209 1245 1286 1296 1312 1337 1353 1371 1382 1396 1404 1430 1444 2600 2645 2861 2878 2890 2919 2940 2949 2965 2966 2971", "poses_and_their_eV_above_it_on_the_structures_mesh": [["C to 2 Rh; C to 1 Rh (×4)", 0.0], ["C to 1 Rh (×5)", 0.06], ["C to 1 Rh (×5)", 0.24], ["C to 1 Rh (×3); C to 2 Rh (×2); H to 1 Rh (×2)", 0.48]], "structure_Å": "C1 0.00 0.00 2.00; H2 -0.93 0.64 1.99; C3 1.21 0.77 2.18; H4 0.99 1.81 2.46; C5 2.45 0.26 2.91; H6 3.13 1.12 2.98; H7 2.18 0.00 3.95; C8 3.26 -0.87 2.30; H9 4.34 -0.67 2.35; C10 2.94 -2.26 2.24; H11 3.83 -2.91 2.24; C12 1.75 -2.99 2.81; H13 1.45 -3.82 2.11; H14 2.13 -3.56 3.69; C15 0.50 -2.25 3.24; H16 -0.20 -3.02 3.60; H17 0.73 -1.62 4.12; C18 -0.27 -1.39 2.25; H19 -1.36 -1.57 2.33; Rh(s) 0.09 -1.46 0.14; Rh(s) -1.27 0.92 0.00; Rh(s) 1.49 0.92 0.08; Rh(s) 2.85 -1.44 0.24"}, "run_times": ["a search for a fragment's poses with the learned potential PET-MAD (83 atoms): 619 s on 16 vCPUs (AMD EPYC).", "relaxations with a learned potential, and not DFT (83 atoms): 35 s on one shared H100.", "rev-vdW-DF2 relaxation of a slab, 5 runs (64 to 83 atoms): 27 to 177 s each on 16 vCPUs (AMD EPYC, Intel Xeon).", "rev-vdW-DF2 single point on a slab, with a search for lower electronic states, 3 runs (64 to 83 atoms): 18 to 359 s each on 16 vCPUs (AMD EPYC).", "r²SCAN+rVV10 single point on a slab, with a search for lower electronic states, 2 runs (64 to 83 atoms): 101 to 179 s each on 16 vCPUs (AMD EPYC).", "optB88-vdW single point on a slab, with a search for lower electronic states, 2 runs (64 to 83 atoms): 40 to 76 s each on 16 vCPUs (AMD EPYC).", "RPBE single point on a slab, with a search for lower electronic states, 2 runs (64 to 83 atoms): 29 to 52 s each on 16 vCPUs (AMD EPYC).", "rev-vdW-DF2 force constants of an adsorbate by finite differences in the DFT code, 4 runs (83 atoms): 442 to 711 s each on 16 vCPUs (AMD EPYC)."]}